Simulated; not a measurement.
{"formula": "MgHg2Se2S", "space_group": "Cmc2_1", "property": "pair of antisites", "of": {"defect": "Hg and Mg on each other's sites", "charge": 0}, "method": {"name": "r²SCAN+rVV10 supercell, relaxed in a fixed cell", "program": "dft", "known_error": "It wasn't checked against measurement; in our tests larger cells changed it by up to 0.52 eV, and may change it by more where the two atoms aren't neighbours or leave their sites."}, "notes": ["Two nearby atoms of unlike elements, from among Hg and Mg, were exchanged in a supercell of 72 atoms that repeats every 12.7 Å, and all atoms were relaxed in the fixed cell.", "Only the neutral defect was calculated, though in a crystal with a gap a charged one may cost less.", "The values leave out spin–orbit coupling.", "The remaining notes are on the crystal's structure and ground state.", "Without spin–orbit coupling, a narrow gap in r²SCAN+rVV10 of a compound of Sb, Te, Hg or Tl can be too wide as well as too narrow."], "values": {"energy_to_exchange_two_nearby_atoms_eV": 0.1}, "structure": {"cell": {"a": 12.689, "b": 7.304, "c": 6.915}, "sites": [["Mg", "4a", 0, 0.1529, 0], ["Hg", "8b", 0.1619, 0.3232, 0.4789], ["Se", "8b", 0.1591, 0.3288, 0.8652], ["S", "4a", 0, 0.1498, 0.3524]], "relaxed_in": "r²SCAN+rVV10", "starting_structure": "a calculated one from the Alexandria database"}, "ground_state": {"method": "r²SCAN+rVV10", "program": "dft", "energy_above_hull_meV_per_atom": 85, "magnetic_order": "none"}, "notes_on_the_results": {"notes": ["The cheapest pair is Hg–Mg (4.04 Å), whose exchange takes 0.10 eV.", "The mean distance to the atoms that were nearest to each site goes from 2.64 to 2.54 Å with Mg on Hg's site (3 Se and 1 S) and from 2.50 to 2.60 Å with Hg on Mg's site (2 Se and 2 S).", "The crystal's gap in r²SCAN+rVV10 is 0.76 eV, and the swap leaves no level deep in it, and no free electrons or holes.", "A learned potential (PET-OMat) gave DFT its first guesses, and found no other low minimum by pushing the atoms around this pair, leaving aside any in which it goes back. Also relaxed: Hg–Mg (4.09 Å), 0.01 eV higher; Hg–Mg (4.30 Å), 0.02 eV higher; Hg–Mg (4.35 Å), 0.02 eV higher; Hg–Mg (4.33 Å), 0.02 eV higher."]}, "run_times": {"this_property": ["The learned potential PET-OMat, relaxations of a supercell with an antisite pair (72 atoms, 5 defect positions): 42 s on 16 vCPUs (AMD EPYC).", "r²SCAN+rVV10 relaxation in a fixed cell, 3 runs (72 atoms, 8 k-points, 4 steps): 61 s to 2.2 min each on 16 vCPUs, summing to 4.2 min.", "r²SCAN+rVV10 relaxation in a fixed cell, 3 runs (72 atoms, 8 k-points, 4 steps): 6 to 7 s each on one H100 GPU, summing to 19 s.", "r²SCAN+rVV10 single point, 8 runs (72 atoms): from 59 s to 3.5 min (both of those: 8 k-points, spin-polarised) on 16 vCPUs, summing to 13 min.", "r²SCAN+rVV10 single point, 7 runs (72 atoms): from 6 s (8 k-points, spin-polarised) to 7 s (3×3×3 k-mesh) on one H100 GPU, summing to 44 s.", "r²SCAN+rVV10 single point, 2 runs (12 atoms): 20 s (48 k-points) and 23 s (162 k-points) on 4 vCPUs (AMD EPYC).", "Together these used 4.8 vCPU-hours and 64 s of an H100.", "Its runs, timed or not, include those on the perfect crystal."]}}